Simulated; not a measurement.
{"formula": "C11H10N4O", "space_group": "Aea2", "property": "relaxed structure and formation energy", "method": {"name": "r²SCAN+rVV10", "program": "dft", "known_error": "On molecular and organic crystals with hydrogen in our tests, none with a Hubbard U, it put 14 formation energies 0.1 eV per atom below their measured enthalpies, and made volumes 5% too small, on average. Its competing phases and elements may have used any of our builds. Put on one zero, their energies agreed within 0.13 meV per atom in nine of ten, but about one magnetic run in fifty ended in another state."}, "notes": ["The hull is built from a list of measured and predicted phases of these elements, in the same method. Most of those were relaxed by a learned potential and then loosely by DFT, which in a few left the potential's cell as it was.", "The formation energy leaves out zero-point energy, which matters with so much hydrogen, and in our tests those of compounds rich in N–H bonds lay 0.06 to 0.19 eV per atom below their measured enthalpies.", "The cohesive energy is relative to free atoms, and not to free molecules.", "An organic compound can lie far above the hull and still keep, since its bonds change only over high barriers.", "The groups are judged by their atoms' distances, and leave out bonds to metals.", "A label such as C1 counts that element's sites, in the structure's order.", "The formation energy is relative to graphite, H₂ molecules, O₂ molecules and N₂ molecules.", "Our list of phases has no other structure of this formula, so none was compared.", "In a crystal of molecules, the gap in r²SCAN+rVV10 was typically 35 to 45% narrower than by G₀W₀ in our tests."], "structure": {"cell": {"a": 13.409, "b": 6.921, "c": 9.9}, "sites": [["C", "4a", 0, 0, 0], ["C", "8b", 0.0918, 0.1953, 0.4733], ["C", "8b", 0.0946, 0.1409, 0.6098], ["C", "8b", 0.1318, 0.066, 0.3792], ["C", "8b", 0.1698, 0.3502, 0.06], ["C", "8b", 0.1723, 0.3937, 0.9231], ["H", "8b", 0.0694, 0.3995, 0.3257], ["H", "8b", 0.0649, 0.2356, 0.6865], ["H", "8b", 0.128, 0.0994, 0.2725], ["H", "8b", 0.1992, 0.214, 0.0971], ["H", "8b", 0.204, 0.292, 0.8518], ["O", "4a", 0, 0, 0.1239], ["N", "8b", 0.0508, 0.3662, 0.4239], ["N", "8b", 0.1311, 0.4711, 0.1511]], "relaxed_in": "r²SCAN+rVV10", "before_relaxation": {"source": "a measured one from the Crystallography Open Database", "space_group": "Aea2", "cell": {"a": 13.8, "b": 6.999, "c": 9.992}, "sites": [["C", "4a", 0, 0, 0], ["C", "8b", 0.091, 0.1994, 0.4737], ["C", "8b", 0.0934, 0.1461, 0.6082], ["C", "8b", 0.1307, 0.0731, 0.3806], ["C", "8b", 0.1698, 0.3623, 0.0603], ["C", "8b", 0.1718, 0.4039, 0.9247], ["H", "8b", 0.0633, 0.391, 0.3417], ["H", "8b", 0.0675, 0.2314, 0.673], ["H", "8b", 0.1296, 0.1029, 0.2878], ["H", "8b", 0.1975, 0.2456, 0.0902], ["H", "8b", 0.2008, 0.3178, 0.8631], ["O", "4a", 0, 0, 0.1216], ["N", "8b", 0.0493, 0.3682, 0.4248], ["N", "8b", 0.1308, 0.4792, 0.1501]]}}, "values": {"formation_energy_eV_per_atom": -0.099, "energy_above_hull_meV_per_atom": 190, "cohesive_energy_eV_per_atom": 5.11, "band_gap_eV": 3.36, "gap_is_direct": false, "least_direct_gap_eV": 3.38, "density_g_per_cm3": 1.55, "volume_Å3_per_atom": 8.83, "magnetic_order": "none", "covalent_groups_of_non_metals_per_formula_unit": {"C11H10N4O": 1}, "dimensions_of_bonding": 0, "is_polar": true, "nearest_neighbours_Å": {"H–N": 1.03, "C–H": 1.08, "C–O": 1.23, "C–N": 1.34}, "neighbours": {"C1": "1 O at 1.23 Å and 2 N at 1.37 Å", "C2": "1 N at 1.39 Å and 2 C at 1.40 Å", "C3 and C5": "1 H at 1.08 to 1.09 Å, 1 N at 1.34 Å and 1 C at 1.39 to 1.40 Å (N–C–C 122 to 123°)", "C4 and C6": "1 H at 1.08 Å and 2 C at 1.38 to 1.40 Å (C–C–C 119 to 120°)", "H1": "1 N at 1.03 Å, facing 1 N at 1.98 Å (N–H···N 169°)", "H2, H3, H4 and H5": "1 C at 1.08 to 1.09 Å", "O": "1 C at 1.23 Å", "N1": "1 H at 1.03 Å and 2 C at 1.37 and 1.39 Å (C–N–C 125°)", "N2": "2 C at 1.34 Å (119° apart)"}, "lowest_mixture_of_other_formulas": [{"formula": "C", "share_of_atoms": 0.385}, {"formula": "NH3", "space_group": "P2_13", "share_of_atoms": 0.308, "formation_energy_eV_per_atom": -0.365, "structure_is_from": "the Materials Project"}, {"formula": "NH4CH2O2N", "space_group": "Ibam", "share_of_atoms": 0.211, "formation_energy_eV_per_atom": -0.731, "structure_is_from": "the Materials Project"}, {"formula": "C3H6N6", "space_group": "P2_1/c", "share_of_atoms": 0.096, "formation_energy_eV_per_atom": -0.23}], "energy_above_that_mixture_meV_per_atom": 190}, "measured": ["Measured at 173 K: a = 13.800 Å, b = 6.999 Å and c = 9.992 Å (Custelcean et al., Crystal Growth & Design, 2006; COD 4504735). The relaxed volume is 4.8% smaller. In the measured cell, the relaxed fractional coordinates put every atom but H within 0.09 Å of its measured place, and every H within 0.24 Å. A measured place of H is often rough, above all where it was found with X-rays, which hardly see H and put it too near the atom that it is bonded to."], "notes_on_the_results": {"notes": ["DFT reaches this structure both by itself and after a learned potential has taken the relaxation's first steps. No distortion of lower symmetry was looked for, except any that an order of spins or orbitals brings, so the crystal may be unstable against one.", "The strongest bonds, judged by their lengths, form separate C₁₁H₁₀ON₄ groups, and the shortest contact between those is H–N at 1.98 Å. Between atoms other than H it is N–N at 3.00 Å.", "No moments survive from a start with parallel spins.", "The band gap is indirect, from a point near k = (0, 0.29, 0) to a point near k = (0, 0.09, 0). At their nearest, the two edges' k-points lie 0.18 Å⁻¹ apart. The least direct gap lies at a point near k = (0, 0.18, 0.02). Here k is in the reciprocal axes of the conventional cell."]}, "run_times": {"relaxation_and_ground_state": ["The learned potential PET-MAD, first guess at the structure, which DFT may not use (52 atoms): 31 s on 4 vCPUs (AMD EPYC).", "r²SCAN+rVV10 single point, 2 runs (52 atoms, 24 k-points, spin-polarised): 14 to 15 s each on 16 vCPUs (AMD EPYC).", "r²SCAN+rVV10 relaxation, 5 runs (52 atoms): from 7 s (24 k-points, 2 steps) to 33 s (108 k-points, 2 steps) on 16 vCPUs (AMD EPYC), summing to 94 s.", "r²SCAN+rVV10 single point with band energies, 3 runs (52 atoms, 24 k-points): from 12 s (bands at 22 k-points) to 27 s (bands at 67 k-points) on 16 vCPUs (AMD EPYC), summing to 63 s.", "Together these used 52 vCPU-minutes."]}}